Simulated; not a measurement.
{"formula": "La2SeS", "space_group": "R-3m", "property": "Bader charges", "method": {"name": "r²SCAN+rVV10, with Bader's analysis of the density", "program": "our DFT code", "known_error": "In our tests on over 100 crystals, our DFT code's and VASP's mean charges of an element differed by 0.01 e in the median, and by about 0.3 e at most, in perchlorates, where our DFT code's match a calculation with all the electrons."}, "notes": ["A Bader charge is not an oxidation state: in a salt it's usually smaller, and in an alloy it also counts how the atoms share the space.", "Our own script averages the atoms' charges, and gives any maximum of the density on a bond between two like atoms of a non-metal or metalloid to those atoms.", "Electrons between the atoms, as in an electride, count as an atom's unless the density has a maximum there."], "structure": {"cell": {"a": 4.212, "c": 20.83}, "sites": [["La", "6c", 0, 0, 0.2437], ["Se", "3a", 0, 0, 0], ["S", "3b", 0, 0, 0.5]], "relaxed_in": "r²SCAN+rVV10", "starting_structure": "a calculated one from the Alexandria database"}, "values": {"mean_charges_e": {"La": 1.55, "Se": -1.47, "S": -1.63}, "mean_basin_volumes_Å3": {"La": 23.1, "Se": 32.7, "S": 27.9}}, "ground_state": {"method": "r²SCAN+rVV10", "program": "our DFT code", "energy_above_hull_meV_per_atom": 0, "magnetic_order": "none"}, "run_times": {"this_property": ["Our DFT code, r²SCAN+rVV10 single point with Bader charges (4 atoms, 2,048 k-points): 21 s on 4 vCPUs (AMD EPYC)."]}}